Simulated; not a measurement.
{"formula": "C17H18N2O3", "space_group": "P-1", "property": "relaxed structure and formation energy", "method": {"name": "r²SCAN+rVV10", "program": "dft", "known_error": "On molecular and organic crystals with hydrogen in our tests, none with a Hubbard U, it put 14 formation energies 0.1 eV per atom below their measured enthalpies, and made volumes 5% too small, on average. Its competing phases and elements may have used any of our builds. Put on one zero, their energies agreed within 0.13 meV per atom in nine of ten, but about one magnetic run in fifty ended in another state."}, "notes": ["The hull is built from a list of measured and predicted phases of these elements, in the same method. Most of those were relaxed by a learned potential and then loosely by DFT, which in a few left the potential's cell as it was.", "The formation energy leaves out zero-point energy, which matters with so much hydrogen, and in our tests those of compounds rich in N–H bonds lay 0.06 to 0.19 eV per atom below their measured enthalpies.", "The cohesive energy is relative to free atoms, and not to free molecules.", "An organic compound can lie far above the hull and still keep, since its bonds change only over high barriers.", "The groups are judged by their atoms' distances, and leave out bonds to metals.", "A label such as C1 counts that element's sites, in the structure's order.", "The formation energy is relative to graphite, H₂ molecules, O₂ molecules and N₂ molecules.", "Our list of phases has no other structure of this formula, so none was compared.", "In a crystal of molecules, the gap in r²SCAN+rVV10 was typically 35 to 45% narrower than by G₀W₀ in our tests."], "structure": {"cell": {"a": 5.539, "b": 10.16, "c": 12.695, "alpha": 86.78, "beta": 78.34, "gamma": 85.3}, "sites": [["C", "2i", 0.0127, 0.2044, 0.3425], ["C", "2i", 0.0089, 0.9899, 0.7734], ["C", "2i", 0.0831, 0.7146, 0.5723], ["C", "2i", 0.1029, 0.8897, 0.2841], ["C", "2i", 0.1245, 0.8924, 0.687], ["C", "2i", 0.1518, 0.5313, 0.2122], ["C", "2i", 0.1923, 0.0713, 0.1419], ["C", "2i", 0.192, 0.4621, 0.1193], ["C", "2i", 0.1958, 0.0386, 0.8334], ["C", "2i", 0.3243, 0.7254, 0.5149], ["C", "2i", 0.328, 0.5203, 0.2781], ["C", "2i", 0.3653, 0.902, 0.6282], ["C", "2i", 0.4081, 0.381, 0.0923], ["C", "2i", 0.4399, 0.6397, 0.4248], ["C", "2i", 0.4179, 0.6333, 0.8421], ["C", "2i", 0.4648, 0.8195, 0.5447], ["C", "2i", 0.4569, 0.5634, 0.7492], ["H", "2i", 0.0446, 0.1616, 0.6631], ["H", "2i", 0.0305, 0.3593, 0.4467], ["H", "2i", -0.016, 0.5948, 0.2342], ["H", "2i", 0.1122, 0.1551, 0.0994], ["H", "2i", 0.0576, 0.4714, 0.068], ["H", "2i", 0.0979, 0.6316, 0.3897], ["H", "2i", 0.1001, 0.1099, 0.8917], ["H", "2i", 0.1987, 0.2178, 0.2989], ["H", "2i", 0.205, 0.8215, 0.2245], ["H", "2i", 0.2276, 0.9188, 0.3338], ["H", "2i", 0.2752, -0.0019, 0.0831], ["H", "2i", 0.3402, 0.1049, 0.1762], ["H", "2i", 0.2775, 0.9573, 0.8776], ["H", "2i", 0.2535, 0.6989, 0.8643], ["H", "2i", 0.3437, 0.0893, 0.7808], ["H", "2i", 0.3225, 0.5732, 0.6981], ["H", "2i", 0.3475, 0.1717, 0.499], ["H", "2i", 0.4779, 0.9757, 0.6478], ["O", "2i", 0.3047, 0.3301, 0.9333], ["O", "2i", 0.3353, 0.3844, 0.6005], ["O", "2i", 0.3622, 0.7676, 0.0252], ["N", "2i", 0.2749, 0.5928, 0.3708], ["N", "2i", 0.453, 0.3097, 0.9936]], "relaxed_in": "r²SCAN+rVV10", "before_relaxation": {"source": "a measured one from the Crystallography Open Database", "space_group": "P-1", "cell": {"a": 5.712, "b": 10.575, "c": 12.798, "alpha": 88.08, "beta": 77.96, "gamma": 85.32}, "sites": [["C", "2i", 0.0039, 0.2025, 0.3469], ["C", "2i", 0.019, 0.99, 0.7652], ["C", "2i", 0.0882, 0.7147, 0.5711], ["C", "2i", 0.1108, 0.9028, 0.289], ["C", "2i", 0.1285, 0.8915, 0.6793], ["C", "2i", 0.1525, 0.5282, 0.2127], ["C", "2i", 0.1616, 0.0673, 0.1449], ["C", "2i", 0.1924, 0.4589, 0.1202], ["C", "2i", 0.2071, 0.0437, 0.8158], ["C", "2i", 0.317, 0.7211, 0.5126], ["C", "2i", 0.3205, 0.5176, 0.2765], ["C", "2i", 0.3587, 0.8958, 0.6204], ["C", "2i", 0.3947, 0.3806, 0.0935], ["C", "2i", 0.4268, 0.6354, 0.4227], ["C", "2i", 0.4363, 0.632, 0.8434], ["C", "2i", 0.4522, 0.8126, 0.5393], ["C", "2i", 0.4763, 0.5633, 0.7512], ["H", "2i", 0.0033, 0.1375, 0.657], ["H", "2i", 0.0065, 0.3465, 0.4447], ["H", "2i", 0.0133, 0.5815, 0.2318], ["H", "2i", 0.0807, 0.1324, 0.1084], ["H", "2i", 0.0808, 0.466, 0.0763], ["H", "2i", 0.1203, 0.6091, 0.3962], ["H", "2i", 0.1302, 0.1043, 0.8688], ["H", "2i", 0.1592, 0.2098, 0.3081], ["H", "2i", 0.1883, 0.8416, 0.2367], ["H", "2i", 0.2288, 0.937, 0.3212], ["H", "2i", 0.2356, 0.0024, 0.0955], ["H", "2i", 0.2824, 0.1034, 0.1741], ["H", "2i", 0.2898, 0.9761, 0.849], ["H", "2i", 0.298, 0.6859, 0.8628], ["H", "2i", 0.3201, 0.0846, 0.7618], ["H", "2i", 0.3651, 0.5716, 0.7072], ["H", "2i", 0.3908, 0.1819, 0.4981], ["H", "2i", 0.454, 0.957, 0.6359], ["O", "2i", 0.2931, 0.3254, 0.9369], ["O", "2i", 0.3556, 0.3897, 0.6028], ["O", "2i", 0.3814, 0.763, 0.0266], ["N", "2i", 0.2698, 0.5906, 0.3696], ["N", "2i", 0.4396, 0.3092, 0.994]]}}, "values": {"formation_energy_eV_per_atom": -0.136, "energy_above_hull_meV_per_atom": 229, "cohesive_energy_eV_per_atom": 4.92, "band_gap_eV": 2.49, "gap_is_direct": false, "least_direct_gap_eV": 2.56, "density_g_per_cm3": 1.42, "volume_Å3_per_atom": 8.71, "magnetic_order": "none", "covalent_groups_of_non_metals_per_formula_unit": {"C17H18N2O3": 1}, "dimensions_of_bonding": 0, "is_polar": false, "nearest_neighbours_Å": {"H–N": 1.01, "C–H": 1.08, "C–O": 1.23, "O–N": 1.23, "C–C": 1.38, "C–N": 1.38}, "neighbours": {"C1, C3, C6, C8, C12, C15, C16 and C17": "1 H at 1.08 to 1.09 Å and 2 C at 1.38 to 1.40 Å (C–C–C 119 to 122°)", "C2": "4 C (3 at 1.53 and 1 at 1.54 Å)", "C4, C7 and C9": "3 H at 1.09 Å and 1 C at 1.53 to 1.54 Å", "C5 and C10": "3 C at 1.39 to 1.53 Å", "C11 and C13": "1 N at 1.39 to 1.45 Å and 2 C at 1.39 to 1.40 Å", "C14": "1 O at 1.23 Å, 1 N at 1.38 Å and 1 C at 1.48 Å", "H1, H2, H3, H4, H5, H7, H8, H9, H10, H11, H12, H13, H14, H15, H16, H17 and H18": "1 C at 1.08 to 1.09 Å", "H6": "1 N at 1.01 Å, facing 1 O at 2.40 Å (N–H···O 151°)", "O1 and O3": "1 N at 1.23 Å", "O2": "1 C at 1.23 Å", "N1": "1 H at 1.01 Å and 2 C at 1.38 and 1.39 Å (C–N–C 128°)", "N2": "2 O at 1.23 Å (124° apart) and 1 C at 1.45 Å"}, "lowest_mixture_of_other_formulas": [{"formula": "C", "share_of_atoms": 0.388}, {"formula": "NH3·H2O", "space_group": "Pbca", "share_of_atoms": 0.35, "formation_energy_eV_per_atom": -0.675}, {"formula": "CH4", "space_group": "I-43m", "share_of_atoms": 0.188, "formation_energy_eV_per_atom": -0.258, "structure_is_from": "the Materials Project"}, {"formula": "H2O", "space_group": "R-3", "share_of_atoms": 0.075, "formation_energy_eV_per_atom": -1.067, "structure_is_from": "the Materials Project"}], "energy_above_that_mixture_meV_per_atom": 229}, "measured": ["Measured at an unlisted temperature: a = 5.712 Å, b = 10.575 Å, c = 12.798 Å, α = 88.08°, β = 77.96° and γ = 85.32° (Adams et al., Chemical Communications, 2001; COD 7114808). The relaxed volume is 7.5% smaller. In the measured cell, the relaxed fractional coordinates put every atom but H within 0.23 Å of its measured place, and every H within 0.41 Å. A measured place of H is often rough, above all where it was found with X-rays, which hardly see H and put it too near the atom that it is bonded to."], "notes_on_the_results": {"notes": ["DFT reaches this structure both by itself and after a learned potential has taken the relaxation's first steps. No distortion of lower symmetry was looked for, except any that an order of spins or orbitals brings, so the crystal may be unstable against one.", "Its volume ends 8% smaller than in the measured structure from which it began. The calculation leaves out thermal and zero-point expansion.", "The strongest bonds, judged by their lengths, form separate C₁₇H₁₈O₃N₂ groups, and the shortest contact between those is H–H at 2.00 Å. Between atoms other than H it is C–N at 3.23 Å.", "No moments survive from a start with parallel spins.", "The band gap is indirect, from Γ to the zone-boundary point k = (0.5, 0, 0.5). The least direct gap lies at the zone-boundary point k = (0.5, 0, 0.5). Here k is in the reciprocal axes of the conventional cell."]}, "run_times": {"relaxation_and_ground_state": ["The learned potential PET-MAD, first guess at the structure, which DFT may not use (80 atoms): 67 s on 4 vCPUs (AMD EPYC).", "r²SCAN+rVV10 single point, 2 runs (80 atoms, 16 k-points, spin-polarised): 15 to 29 s each on 16 vCPUs.", "r²SCAN+rVV10 relaxation, 5 runs (80 atoms): from 12 s (16 k-points, 2 steps) to 48 s (12 k-points, 10 steps) on 16 vCPUs, summing to 2.1 min.", "r²SCAN+rVV10 single point with band energies, 2 runs (80 atoms, 16 k-points): 16 s (bands at 44 k-points) and 28 s (bands at 79 k-points) on 16 vCPUs (AMD EPYC).", "Together these used 62 vCPU-minutes."]}}